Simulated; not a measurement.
{"formula": "CrAt2", "space_group": "C2/m", "property": "band gap", "method": {"name": "HSE06, without phonons or spin–orbit coupling, but for the values that name the coupling", "program": "dft", "known_error": "In our tests on 44 magnetic insulators of 3d metals, HSE06 missed the measured gap, mostly an edge of absorption, by 0.7 eV on average, and was usually too wide."}, "notes": ["Whether the gap is direct is judged in the zone of the magnetic cell, which is twice as large as the crystal's primitive cell and folds its bands.", "HSE06 can hold up moments and open a false gap in a compound that is really a metal, as many with one d electron or a mixed valence are.", "That is with the moments along c, and is only an estimate, since a magnet's band edges may be other states in the two methods.", "The remaining notes are on the crystal's structure and ground state.", "Nearly all the compounds of At from which the hull is built are copies of like elements' compounds, so a missing competing phase is likelier than usual.", "r²SCAN+rVV10 can choose the wrong magnetic order, or give one to a crystal that really has none."], "structure": {"cell": {"a": 7.675, "b": 4.051, "c": 7.661, "beta": 114.7}, "sites": [["Cr", "2a", 0, 0, 0], ["At", "4i", 0.2651, 0, 0.7532]], "relaxed_in": "r²SCAN+rVV10", "starting_structure": "a guess, made by putting other elements into another crystal's structure, with its cell estimated from like compounds, by learned potentials and a fit to DFT's volumes"}, "values": {"band_gap_eV": 1.93, "gap_type": "indirect", "least_direct_gap_eV": 2.09, "band_gap_with_spin_orbit_eV": 1.74}, "ground_state": {"method": "r²SCAN+rVV10", "program": "dft", "energy_above_hull_meV_per_atom": 9, "band_gap_eV": 0.59, "band_gap_with_spin_orbit_eV": 0.4, "magnetic_order": "antiferromagnetic"}, "notes_on_the_results": {"notes": ["The gap with spin–orbit coupling is HSE06's, less the 0.19 eV that the coupling takes from the gap in r²SCAN+rVV10 on this structure.", "The coupling changes the ground state's gap by at most a third, and on average narrows its direct gaps by under a third of the least one, so the bands are taken not to be inverted by it.", "The remaining notes are on the crystal's structure and ground state.", "r²SCAN puts the magnetic metals Cr, Fe and Co too low in energy beside many of their compounds, so one that has been made can seem unstable, most of all where that element is among its competing phases. Spin–orbit coupling, left out unless a result names it, is strong in At. In our r²SCAN tests it raised four astatides' formation energies by 0.2 eV per At atom, lowered KAtF₄'s by as much, and narrowed the astatides' gaps by up to 0.9 eV."]}, "run_times": {"this_property": ["HSE06 single point with band energies (6 atoms, 45 k-points, bands at 11 k-points, spin-polarised): 88 s on 16 vCPUs (Intel Xeon)."]}}